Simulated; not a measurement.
{"formula": "K3PrSb2O6", "space_group": "P-3m1", "property": "effective masses", "method": {"name": "r²SCAN without spin–orbit coupling or phonons, as the bare bands' conductivity masses, averaged over each edge's carriers at 300 K", "program": "Our DFT code and BoltzTraP2 26.3.1", "known_error": "We have no test with 4f electrons in the core, and in our tests against HSE06 with spin–orbit coupling, r²SCAN's mean masses were 8% off for the electrons of 12 semiconductors and 13% off for the holes of nine, which were mostly too light."}, "notes": ["A carrier's mass is the harmonic mean over directions.", "The distance to the next band is the least at one k-point, among the states within 0.1 eV of the edge.", "Real 4f levels, which are left out, can lie within the gap, and then take the place of a band edge.", "The remaining notes are on the crystal's structure and ground state.", "Pr is calculated as trivalent, with its 4f electrons held in the core, so their moment and levels are left out. Its PAW file is pslibrary's, regenerated with an added f projector that was set by agreement with VASP.", "Pr's filled 4f level can really lie above the anions' bands, and narrow the gap greatly.", "The gap in r²SCAN is usually too narrow, unless a real 4f level lies inside it.", "The ground state's values with spin–orbit coupling are our DFT code's without it, plus the changes that VASP finds in r²SCAN, since our DFT code can't add it with our PAW files that hold 4f electrons in the core."], "structure": {"cell": {"a": 6.194, "c": 7.164}, "sites": [["K", "1a", 0, 0, 0], ["K", "2d", "1/3", "2/3", 0.3586], ["Pr", "1b", 0, 0, 0.5], ["Sb", "2d", "1/3", "2/3", 0.8325], ["O", "6i", 0.1768, 0.8232, 0.699]], "relaxed_in": "r²SCAN", "starting_structure": "a calculated one from the Alexandria database"}, "values": {"electron_mass_mₑ": 0.86, "electron_masses_by_direction_mₑ": {"in the ab plane": 0.74, "along c": 1.2}, "electron_density_of_states_mass_mₑ": 1.3, "effective_density_of_conduction_states_at_300_K_per_cm3": 3.7e+19, "conduction_bottom_at": "K", "distance_to_the_next_conduction_band_eV": 0.97, "hole_mass_mₑ": 1.5, "hole_masses_by_direction_mₑ": {"in the ab plane": 1.4, "along c": 2.0}, "hole_density_of_states_mass_mₑ": 1.5, "effective_density_of_valence_states_at_300_K_per_cm3": 4.4e+19, "valence_top_at": "Γ", "distance_to_the_next_valence_band_eV": 0.57}, "ground_state": {"method": "r²SCAN", "program": "our DFT code", "energy_above_hull_meV_per_atom": 0, "magnetic_order_without_4f_moments": "none"}, "run_times": {"this_property": ["Our DFT code, r²SCAN single point with band energies (12 atoms, 4×4×4 k-mesh, bands at 38 k-points): 24 s on 4 vCPUs (Intel Xeon).", "Our DFT code, r²SCAN single point with band energies, 4 runs (12 atoms, 4×4×4 k-mesh): from 9 s (bands at 223 k-points) to 24 s (bands at 320 k-points) on 16 vCPUs (Intel Xeon), summing to 58 s.", "BoltzTraP2, band interpolation and Boltzmann transport (12 atoms, 4 bands, 449 irreducible k-points): 6 s on 4 vCPUs (AMD EPYC).", "Together these used 17 vCPU-minutes."]}}